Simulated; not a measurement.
{"formula": "NaInCl2F2", "space_group": "P2/c", "property": "relaxed structure and formation energy", "method": {"name": "r²SCAN", "program": "dft", "known_error": "On oxides and halides in our tests, it missed measured formation enthalpies by 0.07 eV per atom and volumes by 1% on average. Its competing phases and elements may have used any of our builds. Put on one zero, their energies agreed within 0.13 meV per atom in nine of ten, but about one magnetic run in fifty ended in another state."}, "notes": ["A learned potential took the relaxation's first steps, and DFT finished it. No distortion of lower symmetry was looked for, except any that an order of spins or orbitals brings, so the crystal may be unstable against one.", "The hull is built from a list of measured and predicted phases of these elements, in the same method. Most of those were relaxed by a learned potential and then loosely by DFT, which in a few left the potential's cell as it was.", "The formation energy is relative to bcc Na, tetragonal In, Cl₂ molecules and F₂ molecules.", "Our list of phases has no other structure of this formula, so none was compared.", "The gap of a halide in r²SCAN is typically 25 to 35% too narrow, by our tests."], "values": {"formation_energy_eV_per_atom": -2.226, "energy_above_hull_meV_per_atom": 43, "cohesive_energy_eV_per_atom": 3.53, "band_gap_eV": 4.14, "gap_is_direct": true, "least_direct_gap_eV": 4.14, "density_g_per_cm3": 3.54, "volume_Å3_per_atom": 19.3, "magnetic_order": "none", "dimensions_of_bonding": 3, "is_polar": false, "nearest_neighbours_Å": {"In–F": 2.05, "Na–F": 2.26, "In–Cl": 2.52}, "neighbours": {"Na": "4 F (2 at 2.26 and 2 at 2.33 Å) and 2 Cl at 3.16 Å [2 more Cl at 3.34 Å]", "In": "2 F at 2.05 Å (97° apart) and 4 Cl (2 at 2.52 and 2 at 2.59 Å) [InF₂Cl₄ octahedron, angles 82 to 100°]", "Cl": "2 In at 2.52 and 2.59 Å (98° apart) and 1 Na at 3.16 Å", "F": "1 In at 2.05 Å and 2 Na at 2.26 and 2.33 Å"}, "shortest_distances_of_other_pairs_Å": {"Na–Na": 3.26, "In–In": 3.85, "Na–In": 3.85}, "lowest_mixture_of_other_formulas": [{"formula": "NaInF4", "space_group": "P2_1", "share_of_atoms": 0.5, "formation_energy_eV_per_atom": -2.9, "structure_is_from": "our own calculations"}, {"formula": "Na3InCl6", "space_group": "P-31c", "share_of_atoms": 0.278, "formation_energy_eV_per_atom": -1.829, "structure_is_from": "the Materials Project"}, {"formula": "InCl3", "space_group": "C2/m", "share_of_atoms": 0.222, "formation_energy_eV_per_atom": -1.399, "structure_is_by_analogy": true}], "energy_above_that_mixture_meV_per_atom": 43}, "structure": {"cell": {"a": 5.834, "b": 6.506, "c": 6.379, "beta": 106.89}, "sites": [["Na", "2e", 0, 0.0521, 0.25], ["In", "2f", 0.5, 0.6656, 0.25], ["Cl", "4g", 0.257, 0.3688, 0.0172], ["F", "4g", 0.25, 0.1251, 0.586]], "relaxed_in": "r²SCAN", "before_relaxation": {"source": "a calculated one, made by putting other elements into a structure from the Materials Project or the Crystallography Open Database and relaxing it with the learned potential PET-OMat", "space_group": "P2/c", "cell": {"a": 5.917, "b": 6.693, "c": 6.406, "beta": 105.67}, "sites": [["Na", "2e", 0, 0.0602, 0.25], ["In", "2f", 0.5, 0.6679, 0.25], ["Cl", "4g", 0.2616, 0.3718, 0.0231], ["F", "4g", 0.2491, 0.127, 0.588]]}}, "notes_on_the_results": {"notes": ["Through its 2 Cl and 4 F, Na shares edges with 2 Na, and corners with 8 In. Through its 4 Cl and 2 F, In shares edges with 2 In, and corners with 8 Na.", "No moments survive from a start with parallel spins.", "The band gap is direct, at Γ."]}, "run_times": {"relaxation_and_ground_state": ["r²SCAN single point, 2 runs (12 atoms): 18 s (40 k-points, spin-polarised) and 26 s (160 k-points) on 4 vCPUs (Intel Xeon).", "r²SCAN relaxation (12 atoms, 40 k-points, 7 steps): 25 s on 4 vCPUs (Intel Xeon).", "r²SCAN single point with band energies (12 atoms, 40 k-points, bands at 113 k-points): 9 s on 16 vCPUs (Intel Xeon).", "r²SCAN single point with band energies (12 atoms, 40 k-points, bands at 5 k-points): 13 s on 4 vCPUs (Intel Xeon).", "Together these used 7.9 vCPU-minutes."]}}